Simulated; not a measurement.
{"formula": "TlAgThCl6", "space_group": "P-31c", "property": "phonon spectrum", "method": {"name": "harmonic phonons by finite displacements in r²SCAN+rVV10", "program": "Our DFT code for the forces and phonopy 4.13 for the interpolation, with our own scripts for the force constants and sums", "known_error": "In our tests of r²SCAN, 11 of 136 crystals with a measured structure had an imaginary mode, and in 7 crystals whose lowest mode was at 20i to 73i cm⁻¹, VASP's lay within 9 cm⁻¹ of it."}, "notes": ["The force constants are from frozen waves at 4 distinct wavevectors, on a superlattice that is at least 13 Å across.", "The LO–TO splitting is from Born charges and ε∞ found by perturbation theory in our DFT code with r²SCAN.", "The zone's boundary is listed only where a wave doubles the cell.", "The dispersion's lines are in the reciprocal axes of the conventional cell, and run from Γ up to the wave that doubles the primitive cell. A point with * is interpolated, which is least sure for the lowest branches, and can make a real mode imaginary. At ζ = 0 the longitudinal modes have their shift for that direction. A mode with * that lies below the lowest calculated one may be the interpolation's own error.", "A negative frequency is an imaginary one.", "The vibrations are calculated without spin–orbit coupling, which can shift them with such heavy atoms.", "The remaining notes are on the crystal's structure and ground state.", "r²SCAN+rVV10 puts Cu's and Ag's filled d levels too high, so such a compound's gap is typically 1 to 2 eV too narrow, and can close.", "With spin–orbit coupling a gap in r²SCAN+rVV10 is usually too narrow, so it needn't be nearer the real one than the gap without."], "caution": "Some of these results are doubtful; see the notes after them.", "structure": {"cell": {"a": 6.956, "c": 13.675}, "sites": [["Tl", "2b", 0, 0, 0], ["Ag", "2c", "1/3", "2/3", 0.25], ["Th", "2d", "2/3", "1/3", 0.25], ["Cl", "12i", 0.0053, 0.368, 0.6346]], "relaxed_in": "r²SCAN+rVV10", "starting_structure": "a calculated one from the Alexandria database"}, "values": {"has_imaginary_modes": true, "most_imaginary_frequency_cm-1": -13, "most_imaginary_at": "M", "highest_frequency_cm-1": 293, "optical_frequencies_at_gamma_cm-1": [11, 23, 23, 23, 28, 28, 32, 32, 32, 32, 37, 41, 43, 48, 48, 62, 62, 67, 67, 74, 75, 75, 76, 76, 77, 80, 80, 103, 103, 109, 109, 137, 149, 155, 155, 157, 157, 180, 180, 224, 224, 234, 234, 237, 237, 242, 247, 247, 286, 292, 293], "frequencies_at_zone_boundary_cm-1": {"M": [-13, -10, -7, 14, 20, 20, 23, 24, 31, 33, 34, 37, 39, 45, 45, 49, 53, 54, 59, 67, 67, 67, 71, 71, 76, 77, 79, 79, 80, 81, 104, 107, 113, 113, 136, 142, 154, 156, 156, 161, 180, 183, 227, 229, 239, 240, 241, 242, 245, 254, 257, 274, 290, 292], "L": [-5, -5, 12, 12, 14, 14, 24, 24, 31, 31, 35, 35, 42, 42, 49, 49, 52, 52, 63, 63, 68, 68, 71, 71, 76, 76, 78, 78, 83, 83, 106, 106, 111, 111, 139, 139, 155, 155, 158, 158, 182, 182, 230, 230, 236, 236, 242, 242, 248, 248, 268, 268, 291, 291], "A": [15, 15, 15, 15, 17, 17, 28, 28, 28, 28, 29, 29, 43, 43, 43, 43, 43, 43, 64, 64, 64, 64, 76, 76, 76, 76, 76, 76, 82, 82, 106, 106, 106, 106, 149, 149, 156, 156, 156, 156, 180, 180, 227, 227, 227, 227, 244, 244, 244, 244, 285, 285, 292, 292]}, "dispersion_cm-1": {"(ζ, 0, 0)": {"ζ = 0": [0, 0, 0, 11, 23, 23, 24, 28, 28, 32, 32, 32, 33, 37, 41, 43, 48, 50, 62, 67, 67, 68, 74, 75, 75, 76, 76, 77, 80, 80, 103, 109, 109, 109, 137, 149, 155, 157, 157, 166, 180, 180, 224, 226, 234, 234, 237, 243, 247, 247, 278, 286, 291, 293], "ζ = 1/4*": [-15, 8, 11, 16, 20, 23, 24, 28, 28, 31, 35, 36, 37, 38, 41, 44, 50, 54, 63, 65, 67, 68, 72, 74, 76, 77, 78, 79, 79, 82, 106, 106, 109, 111, 139, 143, 155, 156, 157, 163, 181, 182, 228, 228, 233, 234, 241, 243, 246, 252, 272, 276, 291, 293], "ζ = 1/3*": [-16, -7, 10, 18, 21, 21, 25, 27, 28, 31, 35, 36, 37, 41, 44, 44, 52, 55, 63, 65, 66, 68, 70, 75, 76, 77, 79, 79, 79, 82, 105, 106, 111, 112, 138, 142, 155, 156, 157, 162, 180, 182, 228, 229, 235, 235, 241, 244, 245, 254, 265, 275, 290, 293], "ζ = 1/2": [-13, -10, -7, 14, 20, 20, 23, 24, 31, 33, 34, 37, 39, 45, 45, 49, 53, 54, 59, 67, 67, 67, 71, 71, 76, 77, 79, 79, 80, 81, 104, 107, 113, 113, 136, 142, 154, 156, 156, 161, 180, 183, 227, 229, 239, 240, 241, 242, 245, 254, 257, 274, 290, 292]}, "(ζ, ζ, 0)": {"ζ = 0": [0, 0, 0, 11, 23, 23, 24, 28, 28, 32, 32, 32, 33, 37, 41, 43, 48, 50, 62, 67, 67, 68, 74, 75, 75, 76, 76, 77, 80, 80, 103, 109, 109, 109, 137, 149, 155, 157, 157, 166, 180, 180, 224, 226, 234, 234, 237, 243, 247, 247, 278, 286, 291, 293], "ζ = 1/3*": [-5, -5, 20, 20, 24, 24, 24, 25, 25, 25, 31, 33, 38, 47, 48, 48, 54, 54, 60, 60, 66, 70, 70, 71, 75, 75, 81, 81, 83, 83, 107, 109, 109, 110, 139, 139, 152, 155, 159, 159, 182, 182, 226, 233, 235, 235, 241, 241, 255, 258, 258, 263, 292, 292], "ζ = 1/2": [-13, -10, -7, 14, 20, 20, 23, 24, 31, 33, 34, 37, 39, 45, 45, 49, 53, 54, 59, 67, 67, 67, 71, 71, 76, 77, 79, 79, 80, 81, 104, 107, 113, 113, 136, 142, 154, 156, 156, 161, 180, 183, 227, 229, 239, 240, 241, 242, 245, 254, 257, 274, 290, 292]}, "(0, 0, ζ)": {"ζ = 0": [0, 0, 0, 20, 23, 23, 23, 28, 28, 32, 32, 32, 32, 37, 43, 43, 48, 48, 62, 62, 67, 67, 74, 75, 75, 76, 76, 77, 80, 84, 103, 103, 109, 109, 149, 150, 155, 155, 157, 157, 180, 180, 224, 224, 234, 234, 237, 237, 247, 247, 285, 286, 291, 293], "ζ = 1/4*": [8, 8, 10, 21, 22, 22, 22, 25, 25, 30, 30, 35, 37, 37, 43, 43, 47, 47, 62, 62, 66, 66, 74, 75, 75, 76, 76, 77, 81, 84, 104, 104, 108, 108, 149, 150, 155, 155, 157, 157, 180, 180, 225, 225, 231, 231, 240, 240, 246, 246, 285, 285, 292, 293], "ζ = 1/2": [15, 15, 15, 15, 17, 17, 28, 28, 28, 28, 29, 29, 43, 43, 43, 43, 43, 43, 64, 64, 64, 64, 76, 76, 76, 76, 76, 76, 82, 82, 106, 106, 106, 106, 149, 149, 156, 156, 156, 156, 180, 180, 227, 227, 227, 227, 244, 244, 244, 244, 285, 285, 292, 292]}}, "density_of_states": {"bin_width_cm-1": 20, "percent_of_modes": [7, 15, 9, 17, 5, 7, 2, 8, 1, 4, 0, 7, 8, 3, 4], "percent_imaginary": 2.0}, "mean_frequency_cm-1": null, "zero_point_energy_meV_per_atom": null, "vibrational_entropy_J_per_K_mol_atoms": null, "isochoric_heat_capacity_J_per_K_mol_atoms": null}, "ground_state": {"method": "r²SCAN+rVV10", "program": "our DFT code", "energy_above_hull_meV_per_atom": 72, "magnetic_order": "none"}, "notes_on_the_results": {"notes": ["There are imaginary modes at 2 of the 4 wavevectors that were calculated. The lowest calculated mode is 13i cm⁻¹ at M. It has 36% of its kinetic energy on Tl, 30% on Cl, 20% on Th and 13% on Ag, and moves the atoms mostly perpendicular to c. Cl moves furthest. So the crystal would probably distort at 0 K, unless zero-point motion prevents it. Heat can make such a structure stable, which harmonic phonons can't show.", "The optical frequencies at Γ are without the shift of the longitudinal modes, which takes none above the highest.", "The sums over the modes don't count as values, since they need every mode to be real. With every imaginary mode, which is 2.0% of all, taken as a real one of the same size, the sums over the zone give a mean frequency of 114 cm⁻¹, a zero-point energy of 21.2 meV per atom, and at 298 K an entropy of 49.8 and a heat capacity of 24.0 J/(K·mol of atoms). The lowest gap in the spectrum runs from 84 to 103 cm⁻¹."]}, "run_times": {"this_property": ["Our DFT code, r²SCAN+rVV10 single point (18 atoms, 24 k-points): 31 s on 4 vCPUs (Intel Xeon).", "Our DFT code, r²SCAN+rVV10 single point, 47 runs: from 15 s (18 atoms, 24 k-points) to 55 s (36 atoms, 12 k-points) on 16 vCPUs, summing to 25 min.", "Our DFT code, r²SCAN DFPT permittivity and Born charges with their ground state (18 atoms, 32 k-points, further k-points of its own for the field's response): 31 s on 16 vCPUs (Intel Xeon).", "phonopy, phonon spectrum and thermal properties from given force constants (18 atoms): 8 s on 4 vCPUs (Intel Xeon).", "phonopy, phonon density of states from given force constants (18 atoms): 5 s on 4 vCPUs (Intel Xeon).", "phonopy, phonon dispersion from given force constants (18 atoms): 2 s on 4 vCPUs (Intel Xeon).", "Together these used 6.9 vCPU-hours."]}}